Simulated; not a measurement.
{"formula": "YOF", "space_group": "Pnma", "property": "Seebeck coefficient against doping and temperature", "of": {"carriers": "electrons"}, "method": {"name": "Boltzmann equation at a constant relaxation time, on r²SCAN's bands with spin–orbit coupling", "program": "The DFT code and BoltzTraP2 26.3.1", "known_error": "In our only tests with gaps over 1 eV in r²SCAN, on three oxides and TiCoSb, whose gaps reach 2.2 eV, it fell short of all 14 measured coefficients, typically by a third."}, "notes": ["BoltzTraP2 interpolated the bands from 249 k-points that symmetry leaves distinct, and misses further points near the edges by about 2 meV.", "Each mass is that of one parabolic band with as many electrons and the same conductivity or Seebeck coefficient.", "The values without an axis are for grains of all orientations side by side.", "While one sign of carrier conducts, the coefficient depends on how the relaxation time changes with energy, and not on its length. The second set of values has scattering in proportion to the density of states, which in doped crystals missed measurements by more, nearly always falling short, and sometimes had the wrong sign.", "Doping only moves the Fermi level in the static crystal's bands, which is crude at 10²¹ per cm³. Phonon drag and polarons are left out, and whether the crystal can be so doped or so heated isn't calculated.", "The remaining notes are on the crystal's structure and ground state.", "The gap in r²SCAN is typically 20 to 30% too narrow, by our tests."], "caution": "Some of these results are doubtful; see the notes after them.", "structure": {"cell": {"a": 7.617, "b": 3.798, "c": 5.41}, "sites": [["Y", "4c", 0.128, 0.25, 0.2118], ["O", "4c", 0.3605, 0.25, 0.4831], ["F", "4c", 0.3939, 0.25, 0.9834]], "relaxed_in": "r²SCAN", "starting_structure": "a calculated one from the Open Quantum Materials Database"}, "values": {"net_doping_per_cm3": [1e+18, 1e+19, 1e+20, 1e+21], "seebeck_coefficient_microvolt_per_K": {"300 K": [-759, -561, -364, -177], "600 K": [-827, -629, -431, -233], "900 K": [-858, -659, -461, -262]}, "seebeck_coefficient_with_scattering_by_density_of_states_microvolt_per_K": {"300 K": [-702, -504, -311, -151], "600 K": [-805, -607, -409, -218], "900 K": [-845, -646, -448, -252]}, "seebeck_coefficient_by_axis_microvolt_per_K": {"a": {"300 K": [-758, -560, -362, -173], "600 K": [-814, -616, -417, -218], "900 K": [-836, -637, -439, -238]}, "b": {"300 K": [-763, -565, -368, -183], "600 K": [-842, -644, -446, -250], "900 K": [-875, -677, -479, -280]}, "c": {"300 K": [-752, -554, -358, -178], "600 K": [-859, -662, -464, -272], "900 K": [-919, -721, -523, -327]}}, "conductivity_over_relaxation_time_1e18_per_ohm_m_s": {"300 K": [0.0089, 0.089, 0.88, 8.4], "600 K": [0.0079, 0.079, 0.79, 7.7], "900 K": [0.0072, 0.072, 0.72, 7.1]}, "conductivity_over_relaxation_time_by_axis_1e18_per_ohm_m_s": {"a": {"300 K": [0.016, 0.16, 1.6, 15], "600 K": [0.013, 0.13, 1.3, 13], "900 K": [0.011, 0.11, 1.1, 11]}, "b": {"300 K": [0.0095, 0.095, 0.94, 9.0], "600 K": [0.0091, 0.091, 0.91, 9.1], "900 K": [0.009, 0.09, 0.9, 9.0]}, "c": {"300 K": [0.0013, 0.013, 0.13, 1.1], "600 K": [0.0012, 0.012, 0.12, 1.3], "900 K": [0.0014, 0.014, 0.14, 1.5]}}, "fermi_level_above_the_conduction_band_bottom_eV": {"300 K": [-0.16, -0.1, -0.04, 0.03], "600 K": [-0.38, -0.26, -0.14, -0.01], "900 K": [-0.61, -0.44, -0.25, -0.07]}, "conductivity_mass_in_electron_masses": {"300 K": [3.2, 3.2, 3.2, 3.4], "600 K": [3.6, 3.6, 3.6, 3.6], "900 K": [3.9, 3.9, 3.9, 4.0]}, "seebeck_mass_in_electron_masses": {"300 K": [7.8, 7.8, 7.9, 7.8], "600 K": [6.6, 6.6, 6.6, 6.4], "900 K": [5.6, 5.6, 5.6, 5.4]}, "highest_power_factor_over_relaxation_time_1e10_W_per_m_K2_s": {"300 K": 26, "600 K": 42, "900 K": 49}, "doping_at_that_power_factor_per_cm3": {"300 K": 1e+21, "600 K": 1e+21, "900 K": 1e+21}, "seebeck_coefficient_at_that_power_factor_microvolt_per_K": {"300 K": -177, "600 K": -233, "900 K": -262}, "gap_of_these_bands_eV": 6.01}, "ground_state": {"method": "r²SCAN", "program": "dft", "energy_above_hull_meV_per_atom": 13, "magnetic_order": "none"}, "notes_on_the_results": {"notes": ["The bands have a gap of 6.01 eV, against a gap of 6.01 eV without spin–orbit coupling.", "Within 0.3 eV of their bottom, the conduction bands have minima at the zone-boundary point k = (0, 0.5, 0) (one valley, shared by 2 bands), at Γ (one valley, 0.19 eV higher), at a point near k = (0, 0.33, 0) (2 valleys, 0.26 eV higher) and at a point near k = (0, 0.04, 0) (one valley, 0.27 eV higher). Here k is in the reciprocal axes of the conventional cell. Valleys with a barrier of under 15 meV between them count as one.", "The highest power factor is sought among the dopings of 10¹⁷ to 10²¹ per cm³ that give the coefficient the carriers' own sign, and leave the Fermi level within 0.5 eV of the gap. At 300, 600 and 900 K it is still rising at one of those limits.", "The remaining notes are on the crystal's structure and ground state.", "The crystal lies 13 meV per atom above another structure of this formula, a measured one (COD 2106385) in space group R-3m."]}, "run_times": {"this_property": ["r²SCAN+SOC single point with band energies, 2 runs (12 atoms, 60 k-points): 11 s (bands at 60 k-points) and 29 s (bands at 229 k-points) on 16 vCPUs (AMD EPYC).", "BoltzTraP2, band interpolation and Boltzmann transport (12 atoms, 17 bands, 249 irreducible k-points): 6 s on 4 vCPUs (Intel Xeon).", "BoltzTraP2, band interpolation and search for valleys (12 atoms, 17 bands, 249 irreducible k-points): 2 s on 4 vCPUs (Intel Xeon).", "Together these used 11 vCPU-minutes."]}}